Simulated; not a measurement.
{"formula": "SrMg4In15", "space_group": "P4/mmm", "property": "relaxed structure and formation energy", "method": {"name": "r²SCAN", "program": "dft", "known_error": "On alloys and other crystals with few anions or none in our tests, it missed measured formation enthalpies by 0.05 eV per atom and volumes by 1.5% on average. Its competing phases and elements may have used any of our builds. Put on one zero, their energies agreed within 0.13 meV per atom in nine of ten, but about one magnetic run in fifty ended in another state."}, "notes": ["A learned potential took the relaxation's first steps, and DFT finished it. No distortion of lower symmetry was looked for, except any that an order of spins or orbitals brings, so the crystal may be unstable against one.", "The hull is built from a list of measured and predicted phases of these elements, in the same method. Most of those were relaxed by a learned potential and then loosely by DFT, which in a few left the potential's cell as it was.", "The states at the Fermi level are averaged over about 0.1 eV.", "A label such as Mg1 counts that element's sites, in the structure's order.", "The formation energy is relative to fcc Sr (ferromagnetic in r²SCAN, unlike the real metal; the moments lower that metal by about 8 meV per Sr atom), hcp Mg and tetragonal In.", "Our list of phases has no other structure of this formula, so none was compared."], "values": {"formation_energy_eV_per_atom": -0.13, "energy_above_hull_meV_per_atom": 40, "cohesive_energy_eV_per_atom": 2.36, "band_gap_eV": 0.0, "states_at_fermi_level_per_eV_per_atom": 0.39, "unenhanced_sommerfeld_coefficient_mJ_per_K2_per_mol_of_atoms": 0.93, "density_g_per_cm3": 6.33, "volume_Å3_per_atom": 25.02, "magnetic_order": "none", "dimensions_of_bonding": 3, "is_polar": false, "nearest_neighbours_Å": {"Mg–In": 3.2, "In–In": 3.23, "Sr–In": 3.3}, "neighbours": {"Sr": "12 In (4 at 3.30 and 8 at 3.45 Å) [cuboctahedron]", "Mg1 and Mg2": "12 In at 3.20 to 3.30 Å [cuboctahedron]", "In1": "4 Sr at 3.30 Å and 8 In at 3.45 Å [cuboctahedron]", "In2 and In4": "8 In at 3.23 to 3.30 Å and 4 Mg at 3.25 to 3.30 Å [cuboctahedron]", "In3": "8 In at 3.23 Å and 4 Mg at 3.30 Å [cuboctahedron]", "In5": "2 Mg at 3.20 Å, 8 In (2 at 3.23, 4 at 3.30 and 2 at 3.45 Å) and 2 Sr at 3.45 Å [cuboctahedron]", "In6": "8 In (2 at 3.23, 2 at 3.25 and 4 at 3.30 Å) and 4 Mg (2 at 3.24 and 2 at 3.26 Å) [cuboctahedron]"}, "lowest_mixture_of_other_formulas": [{"formula": "Mg2In5", "space_group": "P4/mbm", "share_of_atoms": 0.7, "formation_energy_eV_per_atom": -0.096, "structure_is_by_analogy": true}, {"formula": "SrIn6", "space_group": "P4/nbm", "share_of_atoms": 0.175, "formation_energy_eV_per_atom": -0.297, "structure_is_from": "Alexandria"}, {"formula": "SrIn4", "space_group": "I4/mmm", "share_of_atoms": 0.125, "formation_energy_eV_per_atom": -0.407, "structure_is_from": "the Materials Project"}], "energy_above_that_mixture_meV_per_atom": 40}, "structure": {"cell": {"a": 4.664, "c": 23.01}, "sites": [["Sr", "1a", 0, 0, 0], ["Mg", "2g", 0, 0, 0.2053], ["Mg", "2g", 0, 0, 0.4018], ["In", "1c", 0.5, 0.5, 0], ["In", "2e", 0, 0.5, 0.5], ["In", "2h", 0.5, 0.5, 0.2073], ["In", "2h", 0.5, 0.5, 0.4026], ["In", "4i", 0, 0.5, 0.1103], ["In", "4i", 0, 0.5, 0.3042]], "relaxed_in": "r²SCAN", "before_relaxation": {"source": "a calculated one from the Alexandria database", "space_group": "P4/mmm", "cell": {"a": 4.682, "c": 23.512}, "sites": [["Sr", "1a", 0, 0, 0], ["Mg", "2g", 0, 0, 0.2034], ["Mg", "2g", 0, 0, 0.4007], ["In", "1c", 0.5, 0.5, 0], ["In", "2e", 0, 0.5, 0.5], ["In", "2h", 0.5, 0.5, 0.206], ["In", "2h", 0.5, 0.5, 0.4026], ["In", "4i", 0, 0.5, 0.1083], ["In", "4i", 0, 0.5, 0.3033]]}}, "notes_on_the_results": {"notes": ["The relaxed crystal is itself among the listed phases, one from Alexandria.", "No moments survive from a start with parallel spins."]}, "run_times": {"relaxation_and_ground_state": ["The learned potential PET-MAD, first guess at the structure, which DFT may not use (20 atoms): 11 s on 4 vCPUs (Intel Xeon).", "r²SCAN single point, 3 runs (20 atoms): from 31 s (64 k-points, light settings) to 52 s (64 k-points, spin-polarised, light settings) on 4 vCPUs (Intel Xeon), summing to 2.1 min.", "r²SCAN single point (20 atoms, 392 k-points): 21 s on 16 vCPUs (AMD EPYC).", "r²SCAN relaxation (20 atoms, 72 k-points, 4 steps): 12 s on 16 vCPUs (AMD EPYC).", "r²SCAN single point with band energies (20 atoms, 98 k-points, bands at 62 k-points): 15 s on 16 vCPUs (AMD EPYC).", "Together these used 22 vCPU-minutes."]}}